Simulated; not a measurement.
{"formula": "CsPd(SO4)2", "space_group": "P-1", "property": "refractive index and optical absorption", "method": {"name": "r²SCAN by independent particles, moved to HSE06's gap, without excitons, local fields, phonons or spin–orbit coupling", "program": "dft", "known_error": "We have no test on magnets, and in our tests on 54 other crystals with direct gaps over 1.2 eV, it missed the refractive index measured below the gap by 3% on average."}, "notes": ["The onsets share the error of HSE06's gap. In our one test on a magnet of a 4d or 5d metal HSE06's gap was about 2 eV wider than the measured one, and in 44 magnetic insulators of 3d metals it missed by 0.7 eV on average.", "Coordinates of k are in the reciprocal axes of the conventional cell.", "The remaining notes are on the crystal's structure and ground state.", "r²SCAN can choose the wrong magnetic order, or give one to a crystal that really has none."], "caution": "Some of these results are doubtful; see the notes after them.", "structure": {"cell": {"a": 4.225, "b": 5.166, "c": 9.198, "alpha": 77.67, "beta": 89.74, "gamma": 75.53}, "sites": [["Cs", "1a", 0, 0, 0], ["Pd", "1g", 0, 0.5, 0.5], ["S", "2i", 0.4599, 0.6268, 0.7246], ["O", "2i", 0.2165, 0.7293, 0.5903], ["O", "2i", 0.2418, 0.5746, 0.3193], ["O", "2i", 0.3302, 0.4687, 0.8487], ["O", "2i", 0.4515, 0.1355, 0.2474]], "relaxed_in": "r²SCAN", "starting_structure": "a calculated one from the Alexandria database"}, "values": {"refractive_index_at_long_wavelengths": 2.31, "electronic_permittivity": 5.56, "refractive_index_at_589_nm": 1.54, "refractive_index_at_589_nm_by_polarisation": {"along a": 0.52, "at 28° from b": 1.6, "at 12° from c": 2.54}, "birefringence_at_long_wavelengths": 1.171, "birefringence_at_589_nm": 2.013, "abbe_number": null, "onset_of_direct_absorption_at_1_per_μm_eV": 1.28, "onset_above_band_gap_eV": 0.03, "onset_of_direct_absorption_at_10_per_μm_eV": 1.29, "direct_absorption_at_589_nm_per_μm": 21, "efficiency_of_an_ideal_solar_cell_0.5_μm_thick_by_direct_absorption_percent": 30.2}, "ground_state": {"method": "r²SCAN", "program": "dft", "energy_above_hull_meV_per_atom": 33, "magnetic_order": "ferromagnetic", "kind_of_order_is_decided_in_this_method": false}, "notes_on_the_results": {"notes": ["Every transition is moved up by 1.03 eV, which makes the least direct gap 1.28 eV, as in HSE06. The band gap in HSE06 is 1.25 eV, and without phonons nothing is absorbed between the two.", "The transition across r²SCAN's least direct gap, at a point near k = (0.29, 0.18, −0.43), is weak: its Kane energy 2|p|²/m is 0.09 eV, as a mean over polarisations. No transition at that point up to 3.0 eV higher has a mean Kane energy of 1 eV. But absorption is strong just above that gap, so the transition across the least direct gap doesn't describe the edge.", "Some polarisation reaches 1 per μm at 1.28 eV, and at 1.70 eV all of them do, a spread of 0.43 eV. The first polarisation lies along a and the last at 39° from b, 73° apart.", "Up to 8 eV, the mean ε₂, smoothed by 0.1 eV, has 8 peaks, of which the lowest in energy and the most prominent are 10 at 1.4 eV, 6.0 at 1.8 eV, 5.8 at 4.4 eV and 2.5 at 5.9 eV.", "Light of 589 nm lies above the direct gap, so the index there is the real part of a complex one, which we haven't tested and which can change fast with the wavelength. The mean index doesn't rise from 656 nm to 486, where it is 1.87 and 1.39, so it has no Abbe number.", "The mean indices, the absorption, its onsets and the efficiency are from n and k averaged over the three principal polarisations, whose permittivities are the eigenvalues of the complex tensor. The electronic permittivity is the mean of those eigenvalues in the static limit, and so needn't be the mean index squared. At 589 nm the three polarisations have indices of 0.52, 1.60 and 2.50, and coefficients 4πk/λ of 38, 1.4 and 24 per μm. The principal polarisations aren't all linear here, so their indices differ from those of linear ones, which give the birefringence. The onsets that are given for single polarisations are for linear ones, which needn't be these. Where the polarisations differ much, a real film or powder can be far from their mean, depending on its grains' size and orientation. For the first polarisation, ε₁ is negative, and a flat face would reflect 63% of the light, so the coefficient says how fast light dies away inside the crystal, and not how much of a beam is absorbed. Strong transitions at lower photon energies push at least one polarisation's ε₁ near or below zero there. Local fields and those transitions' lifetimes would move and weaken that resonance, so the values at this wavelength are only rough.", "Sunlight (AM1.5G) offers 37.8 mA/cm² above the band gap of 1.25 eV, of which a film 500 nm thick on a mirror, with no reflection at its front, absorbs 34.7. With only the radiative loss of a perfect absorber with that gap, a film's efficiency would be 30.2%. That is as uncertain as the absorption near the edge.", "At photon energies where a polarisation has a negative ε₁ and an ε₂ under 0.05, it reflects light and hardly absorbs it, so its k counts as zero in the absorption, the onsets and the efficiency.", "The shift exceeds the gap that it corrects, so the strength of the absorption near the edge is uncertain. Where that absorption is strong, the index is uncertain too, even at long wavelengths. In a magnet one shift for all transitions is crude, and those within an ion's own shell, which colour many such crystals, are missing.", "HSE06 can hold up moments and open a false gap in a compound of a 4d or 5d metal that is really a metal, as many ruthenates and molybdates are.", "The remaining notes are on the crystal's structure and ground state.", "The crystal lies 33 meV per atom above another structure of this formula, one from Alexandria in space group C2/m.", "The magnetic order is undecided, since the lowest states are too close to rank with confidence.", "Without a U, the gap in r²SCAN of a compound with moments on an open d shell can be several times too narrow."]}, "run_times": {"this_property": ["HSE06 single point with band energies (12 atoms, 40 k-points, bands at 7 k-points, spin-polarised): 28 s on 16 vCPUs (AMD EPYC).", "r²SCAN single point with independent-particle optics (12 atoms, 216 k-points, 89 bands, k·p interpolation between the k-points, spin-polarised): 46 s on 16 vCPUs (Intel Xeon).", "r²SCAN single point with independent-particle optics (12 atoms, 216 k-points, 1 k-point for the optics, 20 empty bands, spin-polarised): 55 s on 16 vCPUs (Intel Xeon).", "Together these used 34 vCPU-minutes."]}}